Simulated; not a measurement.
{"formula": "P2S3", "space_group": "P2_1/c", "property": "band gap", "method": {"name": "HSE06, without phonons or spin–orbit coupling, but for the values that name the coupling", "program": "dft", "known_error": "In our tests on 150 semiconductors to which it gave 1 to 4 eV, HSE06 missed the measured gap by 0.3 eV on average, and was up to about 1 eV too narrow in ionic ones."}, "notes": ["HSE06's band edges were sought on its k-mesh, at points where the ground state's bands lie at or near their edges, and where its own levels pointed to a narrower gap. So a place that symmetry doesn't fix is usually taken from those bands, and is only rough.", "Coordinates of k are in the reciprocal axes of the conventional cell.", "The remaining notes are on the crystal's structure and ground state.", "A crystal with this formula and space group has been made, but this one began from another, predicted structure, and needn't have the same arrangement of atoms."], "values": {"band_gap_eV": 3.14, "gap_type": "indirect", "valence_top_at": "near k = (0.35, 0, 0.11)", "conduction_bottom_at": "near k = (0.01, 0.05, −0.22)", "least_direct_gap_eV": 3.2, "least_direct_gap_at": "near k = (0.02, 0.01, 0.18)", "band_gap_with_spin_orbit_eV": 3.14}, "structure": {"cell": {"a": 4.373, "b": 9.608, "c": 11.587, "beta": 111.59}, "sites": [["P", "4e", 0.1093, 0.1834, 0.4851], ["P", "4e", 0.3926, 0.1978, 0.7704], ["S", "4e", 0.1519, 0.6313, 0.597], ["S", "4e", 0.2947, 0.1126, 0.3492], ["S", "4e", 0.5112, 0.2096, 0.1237]], "relaxed_in": "r²SCAN+rVV10", "starting_structure": "a calculated one from the Alexandria database"}, "ground_state": {"method": "r²SCAN+rVV10", "program": "dft", "energy_above_hull_meV_per_atom": 26, "band_gap_eV": 2.42, "magnetic_order": "none"}, "notes_on_the_results": {"notes": ["Spin–orbit coupling doesn't change the gap in r²SCAN on this structure, and so is taken not to change HSE06's.", "The remaining notes are on the crystal's structure and ground state.", "Another structure of this formula, one from the Materials Project in space group P2_1/c too, made of separate P₄S₆ molecules, lies 16 meV per atom below the crystal."]}, "run_times": {"this_property": ["HSE06 single point with band energies (20 atoms, 24 k-points, bands at 7 k-points): 22 s on 16 vCPUs (AMD EPYC).", "r²SCAN single point (20 atoms, 24 k-points): 8 s on 4 vCPUs (AMD EPYC).", "r²SCAN single point (20 atoms, 84 k-points): 7 s on 16 vCPUs (AMD EPYC).", "r²SCAN single point with band energies, 3 runs (20 atoms, 24 k-points): from 9 s (bands at 38 k-points) to 11 s (bands at 64 k-points) on 16 vCPUs (AMD EPYC), summing to 30 s.", "r²SCAN+SOC single point with band energies (20 atoms, 24 k-points, with a search for the band edges over many further k-points): 16 s on 16 vCPUs (AMD EPYC).", "Together these used 21 vCPU-minutes.", "Of these, the runs added for a study of the band edges with spin–orbit coupling (methods run: r²SCAN, r²SCAN+SOC) used 15 vCPU-minutes.", "A calculation may also rest on runs that weren't added for it."]}}